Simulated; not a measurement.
{"formula": "Ba6Mg11F34", "space_group": "P-1", "property": "large polarons", "method": {"name": "r²SCAN, by Fröhlich's model and Feynman's solution of it, from the band masses, the Born charges and the vibrations at Γ", "program": "dft", "known_error": "In our tests on six simple semiconductors and halides, the electrons' coupling lay within 20% of the value that follows from measurements in five (listed by Devreese, arXiv:cond-mat/0004497) and was half of it in CuCl (whose measured phonon we took from memory), and holes, edges of d or f bands and compounds of Pb, Bi or Po weren't tested."}, "notes": ["Masses are in electron masses, at the polar phonons' energy from each band edge, and α is the Fröhlich coupling. The model leaves out short-range forces, which can trap a carrier whatever its α.", "Here k is in the reciprocal vectors of the cell that is given.", "The remaining notes are on the crystal's structure and ground state.", "The gap of a halide in r²SCAN is typically 25 to 35% too narrow, by our tests."], "caution": "Some of these results are doubtful; see the notes after them.", "values": {"electron_frohlich_coupling": 4.59, "electron_polaron_binding_meV": 210, "electron_polaron_mass_m_e": 1.7, "hole_frohlich_coupling": 52.9, "hole_polaron_binding_meV": null, "hole_polaron_mass_m_e": null, "mean_longitudinal_polar_phonon_meV": 43}, "structure": {"cell": {"a": 7.495, "b": 9.895, "c": 10.016, "alpha": 81.48, "beta": 72.27, "gamma": 71.82}, "sites": [["Ba", "2i", 0.212, 0.6358, 0.8444], ["Ba", "2i", 0.3257, 0.3454, 0.5314], ["Ba", "2i", 0.3615, 0.0959, 0.2305], ["Mg", "1a", 0, 0, 0], ["Mg", "2i", 0.1071, 0.7504, 0.5103], ["Mg", "2i", 0.1836, 0.4877, 0.2076], ["Mg", "2i", 0.1905, 0.0043, 0.6848], ["Mg", "2i", 0.2696, 0.2549, 0.8918], ["Mg", "2i", 0.3036, 0.7525, 0.1997], ["F", "2i", 0.0512, 0.371, 0.3601], ["F", "2i", 0.0554, 0.8641, 0.6704], ["F", "2i", 0.0603, 0.8926, 0.174], ["F", "2i", 0.0729, 0.4016, 0.8172], ["F", "2i", 0.1164, 0.1445, 0.0257], ["F", "2i", 0.1424, 0.1367, 0.5258], ["F", "2i", 0.156, 0.6266, 0.3492], ["F", "2i", 0.1999, 0.3719, 0.0569], ["F", "2i", 0.2401, 0.8968, 0.8666], ["F", "2i", 0.2648, 0.8539, 0.3647], ["F", "2i", 0.3072, 0.62, 0.0754], ["F", "2i", 0.3209, 0.1349, 0.7346], ["F", "2i", 0.3283, 0.6127, 0.5662], ["F", "2i", 0.42, 0.3602, 0.245], ["F", "2i", 0.4429, 0.3681, 0.7693], ["F", "2i", 0.4443, 0.882, 0.5967], ["F", "2i", 0.4785, 0.8619, 0.0719]], "relaxed_in": "r²SCAN", "starting_structure": "a measured one from the Crystallography Open Database"}, "ground_state": {"method": "r²SCAN", "program": "dft", "energy_above_hull_meV_per_atom": 2, "magnetic_order": "none"}, "notes_on_the_results": {"notes": ["ε∞ is 2.18 and ε₀ is 8.63, and 1/ε∞ − 1/ε₀, as a mean over directions, is 0.343. The longitudinal polar modes that screen most lie between 17 and 72 meV. One mean stands for them only roughly.", "Electrons, at Γ: the conductivity mass is 0.52, and α uses ⟨√m⟩² = 0.52. Summed over the polar modes, α is 4.59, and with a mean phonon of 43 meV the length √(ħ/2mω) is 13.1 Å. The polaron is bound by 210 meV, and its mass is 1.7.", "Holes, at the zone-boundary point k = (0.5, 0.5, 0.5): the conductivity mass is 57, and α uses ⟨√m⟩² = 69. Summed over the polar modes, α is 52.90, and with a mean phonon of 43 meV the length √(ħ/2mω) is 1.1 Å. The polaron is bound by 12900 meV, and its mass is 15000000. With the band's anisotropy, the coupling is taken to add to the polaron's mass as α = 60.40 would in a round band. By direction and band, the masses run from about 35 to 200 or more, so one mass stands for them only roughly. The polaron's binding and mass count as no value, since so strongly coupled a carrier may well trap itself and hop, which a large polaron's model doesn't describe."]}, "run_times": {"this_property": ["r²SCAN DFPT Γ-point phonons, permittivity and Born charges with their ground state (51 atoms, 18 k-points, further k-points of its own for the field's response): 3.9 min on 16 vCPUs (AMD EPYC).", "r²SCAN single point with band energies, 2 runs (51 atoms, 18 k-points, bands at 189 k-points): 1.7 to 4.2 min each on 16 vCPUs (Intel Xeon).", "Together these used 2.6 vCPU-hours."]}}